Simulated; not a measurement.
{"title": "Diffusion of Nb through W₂C, by W vacancies", "series": ["Guests in W₂C, on the W site", "Nb in conducting carbides, on a metal's site"], "method": "Plane-wave PAW DFT in our DFT code, in a neutral periodic cell of the ideal crystal, of fixed size, at 0 K, with no zero-point energy or spin–orbit coupling. The learned potential PET-OMat-S 1.0 proposed starting structures, and gives none of the values. r²SCAN relaxed them with quicker settings: a 2×2×2 k-mesh, a smearing of 0.2 eV, coarser grids, larger cores for a host's late metals, and plane waves that fade out around 390 eV. r²SCAN's energies are single points at those structures, on a 6×6×6 mesh (interpolated from a coarser one) with that cutoff at 390 eV and a search for lower electronic and magnetic states, and are extrapolated from a smearing of 0.1 eV to none. PBEsol, RPBE and optB86b-vdW gave single points on the coarse mesh, with spin only where r²SCAN has moments and with those structures stretched to each one's own lattice, and take r²SCAN's correction for the mesh.", "search": "The potential found 32 forms and tried 151 paths between them. r²SCAN then made 23 relaxations, screened the saddles that could matter by single points, and made 29 climbing-image elastic bands, from bent starts. No saddle's vibrations were calculated. The search allows one vacancy, within 5.3 Å of the guest, and at most one host atom on a wrong site, so it leaves out clusters of vacancies. This is diffusion through the perfect lattice, while in a real film grain boundaries are often much faster.", "definitions": "The migration barrier is the highest saddle of the lowest path found on which the guest can travel without end, over the defect's lowest form. The pair has to travel as a whole, so the vacancy must also get round the guest, or leave it and come back. A binding energy is positive where the two attract. The activation energies are the highest saddle over the lone guest on its site, with and without the cost of making the vacancy, and hold at low temperature while few guests are paired. But where a vacancy costs less than the binding energy, most guests on these sites are paired in equilibrium, so the one with equilibrium vacancies counts from the pair, and equals the migration barrier. Clusters aren't allowed for. A guest that prefers another sort of site has to pay that difference too. A removed host atom goes to a reservoir at either of two limits. Each is where the host meets that pure element (body-centred cubic W; diamond) or, if that comes first, where the other element's vacancies cost nothing. Each method has its own limits, which are named as in r²SCAN. These are outer bounds, which ignore antisites, the host's other compounds and any that the guest would form. A relaxation volume is by how much the defect would swell the crystal at a fixed shape (which the bulk modulus also assumes), and directions are on the conventional cell's three axes.", "known_errors": "Against measurements, the main method's activation energies with equilibrium vacancies, taken at a pure element's chemical potential or midway between the two and not at these records' narrower limits, were 51% off on average (2.25 eV, and at worst 101% too high, for Mo in MoSi₂) for 10 cases in TiC, ZrC, NbC, NiAl, MoSi₂, TiSi₂, CoSi₂ and TiN, and 9 were too high. That misses our mark for the values. The other functionals erred alike. The cell's size and the search's limits explain a part. The rest, which wasn't tested, is probably that real samples are off stoichiometry, and diffuse by clusters of defects or along boundaries. So diffusion in a real film may be many decades faster. The barrier wasn't checked apart from the other terms. In tests, a final mesh 1.6 times as dense moved 9 barriers by 0.01 eV on average (0.4% of their size, and 0.03 eV at most), and 21 vacancies' formation energies by 0.03 eV on average (1.4% of their size, and 0.13 eV at most). Cells of twice the size moved 14 barriers by 0.09 eV on average (3.0% of their size, and 0.39 eV at most), and 12 vacancies' formation energies by 0.07 eV on average (2.3% of their size, and 0.29 eV at most). VASP in our DFT code's place moved 7 barriers by 0.01 eV on average (0.3% of their size, and 0.02 eV at most), and 4 vacancies' formation energies by 0.01 eV on average (0.3% of their size, and 0.02 eV at most). The search can miss a lower path or form. Of 53 routes that a test searched again, twice as hard and with other potentials, 4 ended with a saddle or a resting form over 0.1 eV lower, and 2 with one that much higher, by up to 23% of the barrier. Binding energies are less sure in proportion. The denser mesh moved 7 of them by 0.03 eV on average (9% of their size, and 0.06 eV at most), and the larger cells moved 10 by 0.04 eV (10%, and 0.14 eV at most).", "host": {"name": "W₂C", "structure": "ε-Fe₂N type, a hexagonal metal with half its octahedral holes filled", "space_group": "P-31m (162)", "r²SCAN lattice constants, Å": [5.226, 5.226, 4.745], "r²SCAN bulk modulus, GPa": 352, "supercell": "108 sites, at least 11.48 Å from their images", "formation energy, eV per atom": {"r²SCAN": -0.03, "PBEsol": -0.08, "RPBE": -0.05, "optB86b-vdW": -0.07}, "r²SCAN mean Bader charges, e": {"W": 0.89, "C": -1.78}, "r²SCAN chemical potentials, in eV from the pure elements'": {"W-rich": {"W": 0.0, "C": -0.08}, "C-rich": {"W": -0.04, "C": 0.0}}}, "values": {"migration barrier, eV": {"r²SCAN": 3.07, "PBEsol": 3.14, "RPBE": 3.03, "optB86b-vdW": 3.03}, "vacancy's formation energy, eV": {"against pure W": {"r²SCAN": 1.42, "PBEsol": 1.89, "RPBE": 1.39, "optB86b-vdW": 1.73}, "W-rich": {"r²SCAN": 1.42, "PBEsol": 1.87, "RPBE": 1.37, "optB86b-vdW": 1.7}, "C-rich": {"r²SCAN": 1.38, "PBEsol": 1.76, "RPBE": 1.31, "optB86b-vdW": 1.63}}, "activation energy with equilibrium vacancies, eV": {"W-rich": {"r²SCAN": 4.44, "PBEsol": 4.98, "RPBE": 4.37, "optB86b-vdW": 4.7}, "C-rich": {"r²SCAN": 4.4, "PBEsol": 4.88, "RPBE": 4.32, "optB86b-vdW": 4.62}}, "binding energy of the lowest pair, eV": {"r²SCAN": 0.04, "PBEsol": 0.03, "RPBE": 0.03, "optB86b-vdW": 0.03}, "activation energy at a fixed concentration of vacancies, eV": {"r²SCAN": 3.02, "PBEsol": 3.11, "RPBE": 3.0, "optB86b-vdW": 2.99}, "r²SCAN binding energy of a pair 5.17 Å apart, partly with the quicker settings, eV": 0.01, "the path's highest hop that moves the guest": {"in which": "the guest moves 2.94 Å", "its top over the lowest pair, eV": {"r²SCAN": 2.95, "PBEsol": 3.09, "RPBE": 2.93, "optB86b-vdW": 2.96}}, "directions": "That barrier is for travel in all three dimensions.", "agreement": "r²SCAN, PBEsol, RPBE and optB86b-vdW put the migration barrier from 3.03 to 3.14 eV, a spread of 4% of r²SCAN's value."}, "rates": {"about": "Each is log₁₀ of a rate in s⁻¹, as ν exp(−E/kT) with that functional's energy. ν is 3 THz, the frequency in a sine-shaped well of the limiting hop's r²SCAN height, length and mass. That leaves out the entropy and the number of equivalent hops, which can add two or more decades, and an error of 0.1 eV is 0.75 decades at 400 °C.", "one pair's passages over the highest saddle": {"100 °C": {"r²SCAN": -29.0, "PBEsol": -30.0, "RPBE": -28.5, "optB86b-vdW": -28.4}, "400 °C": {"r²SCAN": -10.5, "PBEsol": -11.1, "RPBE": -10.3, "optB86b-vdW": -10.2}, "800 °C": {"r²SCAN": -1.9, "PBEsol": -2.3, "RPBE": -1.8, "optB86b-vdW": -1.7}}}, "the lowest form, in r²SCAN": {"form": "The guest is on a site of W, 0.01 Å from its centre. Empty site: W (4.2 Å from the guest).", "guest's nearest atoms' distances, Å": {"C": [2.14, 2.15, 2.15]}, "guest's Bader charge, e": 1.34, "guest's Bader volume, Å³": 12.6, "guest's moment, μB": 0.0, "relaxation volume, Å³": -2.0, "atoms around the guest (x y z from it, Å)": "C -0.90 -1.56 1.14; C 1.77 0.01 -1.23; C -0.87 1.53 -1.23; W 0.85 -1.51 2.35; W -1.73 -0.02 2.35; W 0.88 1.52 2.34; W 0.88 1.53 -2.41; W 0.91 -1.49 -2.47; W -1.75 0.05 -2.47; W 2.63 -1.50 -0.04; W -2.61 1.53 -0.04; W 0.00 3.04 -0.01; W 2.63 1.52 -0.01; W -2.70 -1.55 0.03; W 0.01 -3.12 0.03"}, "the highest saddle, in r²SCAN": {"on a hop in which": "an atom of W moves 3.01 Å", "that atom's nearest atoms' distances, Å": {"C": [2.02, 2.2, 2.49], "W": [2.48]}, "guest's nearest atoms' distances, Å": {"C": [2.12, 2.18, 2.19]}, "guest's Bader charge, e": 1.36, "guest's Bader volume, Å³": 12.9, "guest's moment, μB": 0.0, "relaxation volume, Å³": 0.3, "atoms around the guest (x y z from it, Å)": "C -0.88 -1.50 1.21; C -0.91 1.54 -1.25; C 1.72 0.07 -1.35; W -1.81 0.03 2.25; W 0.84 1.56 2.31; W 0.02 -2.92 0.01; W 0.80 -1.45 -2.50; W 2.58 1.55 -0.09; W -1.79 0.05 -2.47; W 0.82 1.57 -2.49; W -2.68 -1.48 -0.07; W -2.65 1.53 -0.06; W -0.05 3.07 -0.07; W 2.78 -1.45 -0.38"}, "path": {"about": "Energies here are r²SCAN's with the quicker settings, over form A, which is the lowest with the final ones. These hops can be repeated without end, and each round advances the guest by 4.53 Å along [1 -1 0] on average.", "forms": {"A": {"energy, eV": 0.0, "form": "The guest is on a site of W, 0.01 Å from its centre. Empty site: W (4.2 Å from the guest)."}, "B": {"energy, eV": 0.11, "form": "The guest is on a site of W, 0.04 Å from its centre. Empty site: W (3.0 Å from the guest)."}, "C": {"energy, eV": 0.07, "form": "The guest is on a site of W, 0.1 Å from its centre. Empty site: W (2.8 Å from the guest)."}, "D": {"energy, eV": 0.05, "form": "The guest is on a site of W, 0.02 Å from its centre. Empty site: W (5.2 Å from the guest)."}, "E": {"energy, eV": 0.13, "form": "The guest is on a site of W, 0.08 Å from its centre. Empty site: W (3.0 Å from the guest)."}, "F": {"energy, eV": 0.18, "form": "The guest is on a site of W, 0.03 Å from its centre. Empty site: W (3.0 Å from the guest)."}, "G": {"energy, eV": 0.21, "form": "The guest is on a site of W, 0.07 Å from its centre. Empty site: W (3.0 Å from the guest)."}}, "hops": [{"from": "A", "to": "B", "in which": "an atom of W moves 3.02 Å", "top, eV": 2.79}, {"from": "B", "to": "C", "in which": "an atom of W moves 2.79 Å", "top, eV": 2.18}, {"from": "C", "to": "D", "in which": "an atom of W moves 3.01 Å", "top, eV": 3.07}, {"from": "D", "to": "E", "in which": "an atom of W moves 2.82 Å", "top, eV": null, "note": "Its top wasn't converged in DFT, but was judged to lie below the highest."}, {"from": "E", "to": "F", "in which": "the guest moves 2.94 Å", "top, eV": 2.96}, {"from": "F", "to": "G", "in which": "an atom of W moves 2.87 Å", "top, eV": null, "note": "Its top wasn't converged in DFT, but was judged to lie below the highest."}, {"from": "G", "to": "G", "in which": "the guest moves 2.96 Å", "top, eV": null, "note": "Its top wasn't converged in DFT, but was judged to lie below the highest."}, {"from": "G", "to": "F", "in which": "an atom of W moves 2.87 Å", "top, eV": null, "note": "Its top wasn't converged in DFT, but was judged to lie below the highest."}, {"from": "F", "to": "E", "in which": "the guest moves 2.94 Å", "top, eV": 2.96}, {"from": "E", "to": "D", "in which": "an atom of W moves 2.82 Å", "top, eV": null, "note": "Its top wasn't converged in DFT, but was judged to lie below the highest."}, {"from": "D", "to": "C", "in which": "an atom of W moves 3.01 Å", "top, eV": 3.07}, {"from": "C", "to": "B", "in which": "an atom of W moves 2.79 Å", "top, eV": 2.18}, {"from": "B", "to": "A", "in which": "an atom of W moves 3.02 Å", "top, eV": 2.79}]}, "run_times": ["r²SCAN relaxation of the perfect supercell, in our DFT code (108 atoms): 67 s on 16 vCPUs (AMD EPYC).", "r²SCAN single points at the full cutoff, on the fine mesh with a search for lower electronic states, and on the coarse mesh, in our DFT code, 2 runs (107 to 108 atoms): 390 to 398 s each on 32 vCPUs (AMD EPYC, Intel Xeon).", "single points in PBEsol, RPBE, optB86b-vdW, in our DFT code, 2 runs (107 to 108 atoms): 149 to 164 s each on 8 vCPUs (AMD EPYC).", "relaxations of a reference crystal or molecule in each functional, in our DFT code, 8 runs (1 to 9 atoms): 4 to 70 s each on 8 vCPUs (AMD EPYC).", "a search for forms and paths with the learned potential PET-OMat-S 1.0, which only proposes structures (107 atoms): 1,313 s on 8 vCPUs (AMD EPYC).", "a stretch of the search for the lowest path, which is many r²SCAN relaxations and elastic bands, in our DFT code (107 atoms): 517 s on one H100.", "r²SCAN single points at the full cutoff, on the fine mesh with a search for lower electronic states, and on the coarse mesh, in our DFT code, 8 runs (107 to 108 atoms): 27 to 42 s each on one H100.", "single points in PBEsol, RPBE, optB86b-vdW, in our DFT code, 2 runs (107 to 108 atoms): 10 to 61 s each on one H100.", "a search for single sites' forms with the learned potential PET-OMat-S 1.0, which only proposes structures, 2 runs (107 to 108 atoms): 53 to 412 s each on 4 vCPUs (AMD EPYC).", "r²SCAN relaxations of one site, in our DFT code, 2 runs (107 to 108 atoms): 206 to 577 s each on 8 vCPUs (AMD EPYC, AMD EPYC 9755)."]}